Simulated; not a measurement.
{"formula": "Sc5CSe4", "space_group": "I4/mmm", "property": "relaxed structure and formation energy", "method": {"name": "r²SCAN", "program": "dft", "known_error": "On compounds other than oxides and halides in our tests, it missed measured formation enthalpies by 0.06 eV per atom and volumes by 1.6% on average. Its competing phases and elements may have used any of our builds. Put on one zero, their energies agreed within 0.13 meV per atom in nine of ten, but about one magnetic run in fifty ended in another state."}, "notes": ["A learned potential took the relaxation's first steps, and DFT finished it. No distortion of lower symmetry was looked for, except any that an order of spins or orbitals brings, so the crystal may be unstable against one.", "The hull is built from a list of measured and predicted phases of these elements, in the same method. Most of those were relaxed by a learned potential and then loosely by DFT, which in a few left the potential's cell as it was.", "In our tests the cohesive energies of 22 transition metals missed by 0.4 eV per atom on average, and a compound carries its elements' errors in proportion.", "The states at the Fermi level are averaged over about 0.1 eV.", "A label such as Sc1 counts that element's sites, in the structure's order.", "The formation energy is relative to hcp Sc (ferromagnetic in r²SCAN, unlike the real metal; the moments lower that metal by about 40 meV per Sc atom), graphite and trigonal Se."], "structure": {"cell": {"a": 3.733, "c": 27.412}, "sites": [["Sc", "2a", 0, 0, 0], ["Sc", "4e", 0, 0, 0.2074], ["Sc", "4e", 0, 0, 0.4218], ["C", "2b", 0, 0, 0.5], ["Se", "4e", 0, 0, 0.0993], ["Se", "4e", 0, 0, 0.3069]], "relaxed_in": "r²SCAN", "before_relaxation": {"source": "a calculated one from the Alexandria database", "space_group": "I4/mmm", "cell": {"a": 3.735, "c": 27.697}, "sites": [["Sc", "2a", 0, 0, 0], ["Sc", "4e", 0, 0, 0.2092], ["Sc", "4e", 0, 0, 0.4224], ["C", "2b", 0, 0, 0.5], ["Se", "4e", 0, 0, 0.0994], ["Se", "4e", 0, 0, 0.3082]]}}, "values": {"formation_energy_eV_per_atom": -1.59, "energy_above_hull_meV_per_atom": 88, "cohesive_energy_eV_per_atom": 5.38, "band_gap_eV": 0.0, "states_at_fermi_level_per_eV_per_atom": 0.39, "unenhanced_sommerfeld_coefficient_mJ_per_K2_per_mol_of_atoms": 0.91, "density_g_per_cm3": 4.8, "volume_Å3_per_atom": 19.1, "magnetic_order": "none", "dimensions_of_bonding": 3, "is_polar": false, "nearest_neighbours_Å": {"Sc–C": 2.14, "Sc–Se": 2.67}, "neighbours": {"Sc1": "4 C at 2.64 Å, 2 Se at 2.72 Å and 8 Sc at 3.40 Å [ScC₄Se₂ octahedron]", "Sc2": "6 Se (4 at 2.67, 1 at 2.73 and 1 at 2.96 Å) and 4 Sc at 3.52 Å [ScSe₆ octahedron, uneven bonds, angles 82 to 98°]", "Sc3": "1 C at 2.14 Å, 5 Se (4 at 2.70 and 1 at 3.15 Å) and 4 Sc at 3.40 Å [ScCSe₅ octahedron, uneven bonds, angles 78 to 102°]", "C": "6 Sc (2 at 2.14 and 4 at 2.64 Å, the nearest two 180° apart)", "Se1": "6 Sc (4 at 2.70, 1 at 2.72 and 1 at 2.96 Å)", "Se2": "6 Sc (4 at 2.67, 1 at 2.73 and 1 at 3.15 Å)"}, "lowest_mixture_of_other_formulas": [{"formula": "Sc6CSe5", "space_group": "C2/m", "share_of_atoms": 0.9, "formation_energy_eV_per_atom": -1.71, "structure_is_by_analogy": true}, {"formula": "Sc2CSe", "space_group": "P6_3/mmc", "share_of_atoms": 0.1, "formation_energy_eV_per_atom": -1.387, "structure_is_from": "OQMD"}], "energy_above_that_mixture_meV_per_atom": 88}, "notes_on_the_results": {"notes": ["Through its 4 C and 2 Se, Sc1 shares edges with 12 Sc, and corners with 6 Sc (Sc–C/Se–Sc 180°). Through its 6 Se, Sc2 shares edges with 12 Sc, and corners with 6 Sc (Sc–Se–Sc 163 to 180°). Through its 1 C and 5 Se, Sc3 shares edges with 12 Sc, and corners with 6 Sc (Sc–C/Se–Sc 155 to 180°).", "Another structure of this formula, one from OQMD in space group I4/m, lies 58 meV per atom below the crystal. That structure has a formation energy of −1.648 eV per atom and 19.1 Å³ per atom, and is listed with 10 atoms in its primitive cell. On its own mesh of k-points, that structure's gap is zero in r²SCAN (a full calculation may find another magnetic order, and a gap that differs by about 1 eV).", "No lower state came from starting with parallel spins."]}, "run_times": {"relaxation_and_ground_state": ["The learned potential PET-MAD, first guess at the structure, which DFT may not use (10 atoms): 11 s on 4 vCPUs (Intel Xeon).", "r²SCAN single point, 5 runs (10 atoms): from 12 s (200 k-points, light settings) to 19 s (200 k-points, spin-polarised, light settings) on 4 vCPUs (Intel Xeon), summing to 75 s.", "r²SCAN relaxation (10 atoms, 200 k-points, 5 steps): 20 s on 4 vCPUs (Intel Xeon).", "r²SCAN single point with band energies (10 atoms, 256 k-points, bands at 151 k-points): 14 s on 16 vCPUs (Intel Xeon).", "Together these used 11 vCPU-minutes."]}}